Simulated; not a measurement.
{"material": "HfO2 with Ti on 37.5% of the cation sites, stress-free", "wanted": "its permittivity, stiffness and piezoelectric constants", "series": ["HfO2 with n Ti on cation sites, in a cell of 32 formula units, stress-free: the number n changes", "Fluorite oxides with 12 Ti on cation sites, in a cell of 32 formula units, stress-free: the host changes", "HfO2 with 12 X on cation sites, in a cell of 32 formula units, stress-free: the element X changes"], "method": "Plane-wave PAW DFT in our DFT code, at 0 K, in a neutral periodic cell of 32 formula units, Hf20Ti12O64, with a smooth cutoff centred at 570 eV (510 in HSE06). Structures were searched with the learned potential PET-MAD, and relaxed on the forces of r²SCAN+rVV10. The cations are in one fixed quasi-random arrangement. The search for the tetragonal phase leans against forms in which Hf and Zr lose their eighth bond, so such a form can lie lower. The cell's edges are relaxed and its angles held, but for the monoclinic one. Values in r²SCAN, PBEsol, LDA and HSE06 are each relaxed again in that functional, on its own lattice. Gaps are between the last filled and the first empty level on four k-points that include Γ, after a search for lower electronic states. Optical permittivities and Born charges are by perturbation theory, on k-points that our DFT code refines. The ions' harmonic response, the stiffness and the Berry phases are by finite differences on the k-point (¼, ¼, ¼), and in HSE06 on those four points.", "definitions": "Permittivities are relative and at fixed strain, stiffnesses are at fixed field, and piezoelectric constants are the proper ones. All are those of one domain, with no part from moving walls, hopping defects or a change of phase. Axes 1, 2 and 3 are x, y and z, which lie along or near each cell's a, b and c. In the polar phase a is the long axis, and c points along the polarisation as counted from the fluorite structure. The tetragonal phase has a cell like the fluorite's, and its fourfold axis is that of its largest shift, which is usually a. d33f is along c, with the plane across it clamped. A mean is a third of the trace. The effective polar frequency is that at which one vibration with all the Born charges' strength would give the ions' part of the permittivity. The shifts are means along axis 3, for a field or a strain along it, and linearity is tested only there. Coordinations are Hoppe's effective ones.", "known_errors": ["Mean errors of r²SCAN+rVV10 against measurements at room temperature, with marks that were set beforehand: monoclinic and polar fluorites' static permittivity, 17% on 4 values (mark 25%); bulk yttria-stabilised zirconia's static permittivity, 21% on 4 values (mark 20%) and 44% on 1 change with doping, which misses; doped tetragonal and cubic films' static permittivity, 41% on 6 values (mark 25%), which misses; yttria-stabilised zirconia's optical permittivity, 9% on 1 value (mark 10%).", "For HfO2 and its alloys alone, the sizes were off by these amounts: static permittivity −31 to +145% (8 values).", "For ZrO2 and its alloys alone, the sizes were off by these amounts: static permittivity −11 to +27% (6 values); optical permittivity +9% (1 value).", "Laboratories differ by up to about half on these permittivities. Stiffnesses, piezoelectric constants, strained films and uncompensated vacancies weren't checked against measurements.", "Against denser k-meshes, in one or two doped cells, the semilocal permittivities, stiffnesses and e33 moved by 0.2% at most, and the shears' e by under 2%, but the one k-point splits tetragonal HfO2's two equal principal values by up to 6%.", "In 16 polar cells VASP, along our DFT code's patterns of shifts, differed on average by 2.9% in the ions' part of ε33, 3.7% in e33 and 0.6% in C33.", "In 3 doped hafnias, the standard deviation between two or three quasi-random arrangements was 0 to 2% in the monoclinic phase's mean static permittivity, 1 to 5% in the polar one's, 18 to 39% in the tetragonal one's and 7 to 43% in e33.", "In 5 doped zirconias, the standard deviation between two or three quasi-random arrangements was 0 to 1% in the monoclinic phase's mean static permittivity, 1 to 10% in the polar one's, 2 to 7% in the tetragonal one's and 3 to 32% in e33."], "phases": {"polar orthorhombic (Pca2₁)": {"not_found": "It relaxed to a structure nearer to the Pbcn phase. It ended 0.10 Å rms from the pure Pbcn phase, with 0 atoms over 0.7 Å from its sites, and 0% of the way to the monoclinic phase."}, "tetragonal (P4₂/nmc)": {"not_found": "It relaxed to a structure nearer to the Pbcn phase. It ended 0.11 Å rms from the pure Pbcn phase, with 0 atoms over 0.7 Å from its sites, and 1% of the way to the monoclinic phase."}, "monoclinic (P2₁/c)": {"mean_static_permittivity": {"r²SCAN+rVV10": 23.5, "r²SCAN": 24.2, "PBEsol": 24.0, "LDA": 22.9, "HSE06": 23.8}, "static_permittivity's_principal_values": {"r²SCAN+rVV10": [17.2, 24.0, 29.3], "r²SCAN": [17.4, 24.1, 31.2], "PBEsol": [18.0, 24.4, 29.7], "LDA": [17.2, 23.8, 27.7], "HSE06": [17.2, 23.2, 30.9]}, "mean_optical_permittivity": {"r²SCAN+rVV10": 5.35, "r²SCAN": 5.29, "PBEsol": 5.82, "LDA": 5.89, "HSE06": 4.8}, "Hill_bulk_and_shear_moduli_GPa": {"r²SCAN+rVV10": [179, 92]}, "gap_eV": {"r²SCAN+rVV10": 3.02, "r²SCAN": 3.06, "PBEsol": 2.65, "LDA": 2.62, "HSE06": 4.44}, "lattice_constants_A": {"r²SCAN+rVV10": [5.202, 4.984, 5.066], "r²SCAN": [5.236, 5.006, 5.066], "PBEsol": [5.198, 4.985, 5.068], "LDA": [5.137, 4.935, 5.032], "HSE06": [5.254, 5.018, 5.048]}, "what_explains_them_in_r²SCAN+rVV10": {"angles_deg": [90.0, 90.0, 99.4], "volume_per_cation_site_A3": 32.4, "density_g_per_cm3": 8.277, "by_element": {"Ti": {"coordination": 6.0, "bond_A": 2.004, "bader_charge_e": 2.35, "mean_born_charge_e": 5.17, "shift_against_O_pm_per_MV_per_cm": 0.73}, "Hf": {"coordination": 6.7, "bond_A": 2.111, "bader_charge_e": 2.72, "mean_born_charge_e": 5.31, "shift_against_O_pm_per_MV_per_cm": 0.54}, "O": {"coordination": 3.3, "bond_A": 2.071, "bader_charge_e": -1.29, "mean_born_charge_e": -2.63}}, "effective_polar_frequency_per_cm": 330, "ions'_part_of_the_permittivity_33": {"linear": 18.5, "between fields of ±1 MV/cm": 18.5}}}}, "changes": {"from": "HfO2, stress-free", "the monoclinic phase's mean static permittivity": {"r²SCAN+rVV10": 6.2, "r²SCAN": 6.6, "PBEsol": 5.8, "LDA": 5.4, "HSE06": 6.8, "methods_agree_on_the_sign": "yes"}}, "r²SCAN+rVV10_structure_of_the_monoclinic_phase": {"cell_A": [[10.371, -0.826, 0.0], [-0.835, 9.933, 0.0], [0.0, 0.0, 10.132]], "fractional_positions": {"Ti": "0.9764 0.0097 0.0269; 0.9734 0.0042 0.5180; 0.0197 0.2352 0.2726; 0.2265 0.5034 0.2287; 0.5247 0.2546 0.2772; 0.4883 0.5182 0.5259; 0.5234 0.7404 0.7726; 0.7686 0.2441 0.9672; 0.7308 0.5080 0.2196; 0.7314 0.5236 0.7194; 0.7727 0.7399 0.9725; 0.7680 0.7372 0.4721", "Hf": "0.0168 0.2300 0.7721; 0.9787 0.5110 0.0233; 0.9775 0.5138 0.5191; 0.0168 0.7338 0.2682; 0.0154 0.7373 0.7700; 0.2312 0.0183 0.2306; 0.2289 0.0148 0.7283; 0.2690 0.2363 0.9848; 0.2686 0.2385 0.4794; 0.2324 0.5135 0.7275; 0.2716 0.7361 0.9802; 0.2718 0.7315 0.4733; 0.4868 0.0197 0.0222; 0.4796 0.0134 0.5175; 0.5220 0.2414 0.7698; 0.4854 0.5207 0.0170; 0.5234 0.7297 0.2699; 0.7348 0.0174 0.2231; 0.7313 0.0098 0.7279; 0.7703 0.2353 0.4747", "O": "0.1372 0.1566 0.1285; 0.1054 0.0993 0.3813; 0.1362 0.1543 0.6230; 0.1076 0.0921 0.8880; 0.0475 0.4020 0.1698; 0.1991 0.3424 0.3307; 0.0488 0.4062 0.6620; 0.2001 0.3392 0.8372; 0.1389 0.6446 0.1254; 0.1118 0.5946 0.3760; 0.1365 0.6529 0.6204; 0.1114 0.5969 0.8788; 0.0454 0.9110 0.1562; 0.1986 0.8414 0.3331; 0.0402 0.9146 0.6597; 0.1983 0.8405 0.8334; 0.3967 0.1611 0.1361; 0.3635 0.1017 0.3743; 0.3868 0.1553 0.6285; 0.3644 0.1002 0.8725; 0.2962 0.4165 0.0908; 0.4603 0.3447 0.4136; 0.3093 0.4152 0.5813; 0.4519 0.3439 0.9164; 0.3911 0.6574 0.1240; 0.3605 0.5899 0.3631; 0.3990 0.6525 0.6268; 0.3666 0.5998 0.8685; 0.3016 0.9150 0.0823; 0.4531 0.8399 0.4103; 0.2981 0.9086 0.5830; 0.4582 0.8397 0.9070; 0.6490 0.1578 0.1085; 0.6127 0.1073 0.3690; 0.6356 0.1491 0.6177; 0.6162 0.1026 0.8719; 0.5514 0.4127 0.1703; 0.7028 0.3487 0.3287; 0.5541 0.4188 0.6585; 0.7050 0.3485 0.8366; 0.6462 0.6492 0.1164; 0.6118 0.5953 0.3865; 0.6441 0.6542 0.6183; 0.6147 0.6018 0.8691; 0.5542 0.9087 0.1630; 0.7088 0.8360 0.3361; 0.5490 0.9008 0.6665; 0.7032 0.8352 0.8374; 0.8973 0.1471 0.1317; 0.8647 0.0954 0.3721; 0.8859 0.1433 0.6247; 0.8584 0.1003 0.8763; 0.7926 0.4063 0.0865; 0.9523 0.3377 0.4080; 0.7948 0.4099 0.5915; 0.9435 0.3385 0.9162; 0.8847 0.6503 0.1229; 0.8558 0.5993 0.3650; 0.8819 0.6527 0.6241; 0.8569 0.6011 0.8657; 0.8007 0.9039 0.0784; 0.9506 0.8415 0.4182; 0.7968 0.9030 0.5755; 0.9465 0.8443 0.9166"}}, "run_times": ["one phase's search with PET-MAD, and its r²SCAN+rVV10 relaxations in our DFT code, 6 runs (96 atoms): 163 to 672 s each on 8 vCPUs (AMD EPYC, Intel Xeon).", "r²SCAN+rVV10 relaxations and responses to fields and strains, for 1 phase, in our DFT code (96 atoms): 1,566 s on 16 vCPUs (AMD EPYC).", "the phases relaxed again in r²SCAN, in our DFT code, with steps from PET-MAD (96 atoms): 83 s on 8 vCPUs (AMD EPYC).", "r²SCAN relaxations and responses to fields and strains, for 1 phase, in our DFT code (96 atoms): 652 s on 16 vCPUs (AMD EPYC).", "the phases relaxed again in PBEsol, in our DFT code, with steps from PET-MAD (96 atoms): 58 s on 8 vCPUs (AMD EPYC).", "PBEsol relaxations and responses to fields and strains, for 1 phase, in our DFT code (96 atoms): 493 s on 16 vCPUs (AMD EPYC).", "the phases relaxed again in LDA, in our DFT code, with steps from PET-MAD (96 atoms): 61 s on 8 vCPUs (Intel Xeon).", "LDA relaxations and responses to fields and strains, for 1 phase, in our DFT code (96 atoms): 449 s on 16 vCPUs (AMD EPYC).", "HSE06 relaxations and responses to fields and strains, for 1 phase, in our DFT code (96 atoms): 115 s on one H200."]}